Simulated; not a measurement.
{"formula": "AgMn2InS4", "space_group": "I-42m", "property": "refractive index and optical absorption", "method": {"name": "r²SCAN by independent particles, moved to HSE06's gap, without excitons, local fields, phonons or spin–orbit coupling", "program": "dft", "known_error": "We have no test on magnets, and in our tests on 54 other crystals with direct gaps over 1.2 eV, it missed the refractive index measured below the gap by 3% on average."}, "notes": ["In a magnet one shift for all transitions is crude, and those within an ion's own shell, which colour many such crystals, are missing.", "Spin–orbit coupling, which is left out, may change the gap and this spectrum.", "The onsets share the error of HSE06's gap. In our tests on eight chalcogenides of divalent manganese, HSE06 missed the measured gap by 0.3 eV on average, and was about 1 eV too narrow in the one oxide.", "The remaining notes are on the crystal's structure and ground state.", "r²SCAN can choose the wrong magnetic order, or give one to a crystal that really has none."], "caution": "The crystal's structure or ground state is in some doubt; see the notes after the results.", "values": {"refractive_index_at_long_wavelengths": 2.38, "electronic_permittivity": 5.67, "refractive_index_at_589_nm": 2.55, "refractive_index_at_589_nm_by_polarisation": {"across c": 2.55, "along c": 2.54}, "birefringence_at_long_wavelengths": 0.012, "birefringence_at_589_nm": 0.006, "abbe_number": null, "onset_of_direct_absorption_at_1_per_μm_eV": 2.72, "onset_above_band_gap_eV": 0.07, "onset_of_direct_absorption_at_10_per_μm_eV": 3.4, "direct_absorption_at_589_nm_per_μm": 0, "efficiency_of_an_ideal_solar_cell_0.5_μm_thick_by_direct_absorption_percent": 8.4}, "structure": {"cell": {"a": 5.713, "c": 11.222}, "sites": [["Ag", "2a", 0, 0, 0], ["Mn", "4d", 0, 0.5, 0.25], ["In", "2b", 0, 0, 0.5], ["S", "8i", 0.2442, 0.2442, 0.367]], "relaxed_in": "r²SCAN", "starting_structure": "a calculated one from the Alexandria database"}, "ground_state": {"method": "r²SCAN", "program": "dft", "energy_above_hull_meV_per_atom": 3, "magnetic_order": "antiferromagnetic"}, "notes_on_the_results": {"notes": ["Every transition is moved up by 0.77 eV, which makes the least direct gap 2.64 eV, as in HSE06. That is also its band gap.", "The transition across r²SCAN's least direct gap, at Γ, is allowed: its Kane energy 2|p|²/m is 1.22 eV, as a mean over polarisations (0.00 across c and 3.7 along c).", "Some polarisation reaches 1 per μm at 2.65 eV, and at 2.81 eV all of them do, a spread of 0.15 eV. By axis, it is first reached at 2.81 eV across c and 2.65 eV along c.", "Up to 10 eV, the mean ε₂, smoothed, has peaks of 7.6 at 4.3 eV and 6.7 at 8.5 eV.", "The mean index rises by 0.1738 from 656 to 486 nm, for an Abbe number of 8.9, which doesn't count, since the crystal absorbs at or near those wavelengths.", "Sunlight (AM1.5G) offers 4.6 mA/cm² above the band gap of 2.64 eV, of which a film 500 nm thick on a mirror, with no reflection at its front, absorbs 3.9. With only the radiative loss of a perfect absorber with that gap, a film's efficiency would be 8.4%.", "The remaining notes are on the crystal's structure and ground state.", "Without a U, the gap in r²SCAN of a compound with moments on an open d shell can be several times too narrow."]}, "run_times": {"this_property": ["HSE06 single point with band energies (8 atoms, 75 k-points, bands at 4 k-points, spin-polarised): 53 s on 16 vCPUs (AMD EPYC).", "r²SCAN single point with independent-particle optics, 2 runs (8 atoms, 200 k-points, spin-polarised): 97 s (1 k-point for the optics, 25 empty bands) and 13 min (45 empty bands) on 4 vCPUs (AMD EPYC).", "Together these used 72 vCPU-minutes."]}}